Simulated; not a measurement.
{"formula": "VIr5Al4", "space_group": "P4/mmm", "property": "altermagnetism and spin splitting", "method": {"name": "r²SCAN", "program": "dft", "known_error": "Its classing of a given order agreed with a second analysis for all 137 antiferromagnets in our tests, so it is as sure as the calculated order and structure."}, "notes": ["In the calculated order, spins are opposed in half of the V–V pairs at 2.92 Å and in half at 4.14 Å. The real crystal's pattern can be another.", "The values leave out spin–orbit coupling.", "The remaining notes are on the crystal's structure and ground state.", "r²SCAN can give a metal moments that are too large, or that the real one lacks, and can choose the wrong order."], "caution": "The crystal's structure or ground state is in some doubt; see the notes after the results.", "structure": {"cell": {"a": 2.924, "c": 15.806}, "sites": [["V", "1a", 0, 0, 0], ["Ir", "1d", 0.5, 0.5, 0.5], ["Ir", "2h", 0.5, 0.5, 0.1105], ["Ir", "2h", 0.5, 0.5, 0.3073], ["Al", "2g", 0, 0, 0.207], ["Al", "2g", 0, 0, 0.4026]], "relaxed_in": "r²SCAN", "starting_structure": "a calculated one from the Alexandria database"}, "values": {"is_altermagnet": false, "largest_spin_moment_within_a_sphere_μB": 1.01}, "ground_state": {"method": "r²SCAN", "program": "dft", "energy_above_hull_meV_per_atom": 15, "magnetic_order": "antiferromagnetic"}, "notes_on_the_results": {"notes": ["It isn't an altermagnet, since a translation takes one spin's atoms to the other's, which makes the two spins' bands the same at every k-point. None of the orders that were searched is one.", "The remaining notes are on the crystal's structure and ground state.", "In its magnetic order, a distortion shifts atoms by up to 0.04 Å, which is averaged out in the structure that is given."]}}